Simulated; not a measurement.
{"material": "RuB₂ on c-BN(001)", "family": "contacts to nitride semiconductors", "design": {"semiconductor": "c-BN", "face": "(001)", "contact": "RuB2"}, "name": "RuB₂ on c-BN(001)", "semiconductor": "c-BN", "semiconductor_face": "(001)", "contact": "RuB2", "contact_structure": "relaxed from COD 1510818", "contact_space_group": "Pmmn", "spin": "none, so any magnetic order is left out", "terminating_element": null, "segregated_element": null, "method": "Periodic cells of alternating semiconductor and contact, each with two interfaces and its own orientation of the contact, which takes the strain. The learned potential PET-MAD chose each cell's endings and arrangement. Our DFT code then relaxed all but the semiconductor's middle in r²SCAN (PAW, 480 eV). A barrier joins r²SCAN's Fermi level to the bulk's HSE06 band edges through the electrostatic potential in that middle, with spin–orbit coupling in the valence edge. It and the interface energy are means of the cell's two interfaces. The interface energy is against the bulk semiconductor and the strained contact, whose strain energy is the learned potential's, at the chemical potentials given, which are in the middle of any range that is left free, and against the pure element for any added atoms. That with no reservoir has each cell at the potentials that favour it least, of those that the two crystals allow. A relaxation has settled once its forces are under 0.12 eV/Å and the next step promises under 0.03 eV, or once they are under 0.35 eV/Å and two steps have gained under 0.03 eV.", "check_against_measurements": {"summary": "This method failed its comparison with measurements on such contacts. Against published electron barriers of 13 contacts on GaN and AlN, it was 1.16 eV off (root mean square), though studies of n-type and p-type layers differ by more than that among themselves. Within one study, the difference between two contacts was 1.00 eV off, which is worse than the 0.42 eV of predicting none. AlGaN₂, BN, most compounds and interface energies are unchecked. That comparison came before the search was made to favour stoichiometric faces, and a rerun of most of its cases was still worse than predicting none. The calculated gaps of GaN and AlN are 3.15 and 5.61 eV, against a measured 3.43 (Liu et al., MRS Proceedings) and 6.02 (Physical Review B 82, 075208, 2010). So these values are this method's, and aren't known to be a real contact's.", "properties": {}}, "notes": ["with one cell, the barrier is that of the arrangement found, and another search could give a different one", "every interface is clean and at 0 K; the search lets the outer 3 to 4 Å of each crystal mix, which for a reactive metal can take up most or all of the contact, as that may be only 11 Å thick", "the search is short and can miss the lowest arrangement, and the barriers have no image lowering or band bending", "the k-mesh is shifted to leave out the zone's centre, so states at a band's very edge aren't sampled; a negative barrier means that the Fermi level lies in the band, and its size is rough", "VASP supplied the band edges' small steps from the k-mesh to the true extrema, and the spin–orbit shift", "in choosing the cells, any more or less N than a stoichiometric face has was priced at whichever end of the semiconductor's range of chemical potentials favours it least"], "electron_barrier_eV": 3.29, "hole_barrier_eV": 2.49, "hse06_band_gap_eV": 5.78, "interface_energy_J_per_m2": 3.34, "interface_energy_with_no_reservoir_J_per_m2": 3.48, "values_are": "means over the cells", "cells_without_a_result": 0, "barrier_standard_error_eV": 0.27, "barrier_standard_error_is": "from the 0.27 eV by which such a contact's cells usually scatter", "chemical_potentials_against_the_elements_eV": {"B": -0.23, "N": -2.41, "Ru": -0.47}, "cells": [{"contact_face": "(001)", "contact_strains_percent": [5.4, -7.0], "area_angstrom2": 26.1, "formula": "B66N40Ru12", "electron_barrier_eV": 3.29, "hole_barrier_eV": 2.49, "interface_energy_J_per_m2": 3.34, "k_mesh": [6, 6, 1], "largest_force_eV_per_angstrom": 0.334, "relaxation_settled": true, "thickest_mixed_layer_angstrom": 0.0, "contact_atoms": 41, "contact_atoms_over_3.6_angstrom_from_the_semiconductors": 20, "structure_from_the_learned_potential": {"lattice_angstrom": [[-5.11, 0.0, 0.0], [-2.555, -5.11, 0.0], [1.044, -0.947, 31.486]], "species": ["Ru", "Ru", "Ru", "Ru", "B", "B", "B", "B", "B", "B", "B", "N", "N", "N", "N", "B", "B", "B", "B", "N", "N", "N", "N", "B", "B", "B", "B", "N", "N", "N", "N", "B", "B", "B", "B", "N", "N", "N", "N", "B", "B", "B", "B", "N", "N", "N", "N", "B", "B", "B", "B", "N", "N", "N", "N", "B", "B", "B", "B", "N", "N", "N", "N", "B", "B", "B", "B", "N", "N", "N", "N", "B", "B", "B", "B", "N", "N", "N", "N", "B", "B", "B", "B", "N", "N", "N", "N", "B", "B", "B", "B", "B", "B", "B", "Ru", "Ru", "Ru", "Ru", "B", "B", "B", "B", "B", "B", "B", "B", "Ru", "Ru", "Ru", "Ru", "B", "B", "B", "B", "B", "B", "B", "B"], "cartesian_positions_angstrom": [[-6.748, -4.029, -12.364], [-2.84, -1.463, -12.348], [-4.231, -4.115, -11.251], [-5.35, -1.365, -10.91], [-5.887, -3.41, -10.406], [-2.406, -0.993, -10.311], [-2.439, -4.158, -10.246], [-3.77, -1.258, -9.091], [-3.637, -3.867, -8.995], [-1.308, -1.282, -8.981], [-6.553, -3.827, -8.895], [-3.83, -2.56, -8.191], [-3.826, -0.018, -8.114], [-1.267, -0.013, -8.113], [-1.317, -2.533, -8.086], [-5.111, -2.558, -7.226], [-2.551, 0.002, -7.203], [-2.575, -2.54, -7.186], [-5.103, -0.028, -7.189], [-5.111, -3.831, -6.319], [-2.559, -3.837, -6.317], [-5.106, -1.292, -6.307], [-2.567, -1.275, -6.303], [-1.279, -1.284, -5.409], [-6.392, -3.831, -5.41], [-3.832, -3.835, -5.407], [-3.836, -1.279, -5.397], [-1.275, -2.557, -4.509], [-1.277, -0.009, -4.512], [-6.389, -5.106, -4.511], [-3.83, -2.558, -4.506], [-2.554, -5.109, -3.605], [-5.111, -5.11, -3.606], [-5.104, -2.554, -3.602], [-2.554, -2.555, -3.602], [-2.555, -3.832, -2.71], [-5.11, -3.832, -2.71], [-5.11, -1.278, -2.71], [-2.555, -1.278, -2.71], [-3.832, -1.278, -1.807], [-1.278, -1.278, -1.807], [-3.832, -3.832, -1.807], [-6.387, -3.832, -1.807], [-3.832, 0.0, -0.903], [-1.278, 0.0, -0.903], [-3.832, -2.555, -0.903], [-6.387, -2.555, -0.903], [-2.555, -2.555, 0.0], [-5.11, -2.555, 0.0], [0.0, 0.0, 0.0], [-2.555, 0.0, 0.0], [-2.555, -1.278, 0.903], [-5.11, -1.278, 0.903], [-2.555, -3.832, 0.903], [-5.11, -3.832, 0.903], [-6.387, -3.832, 1.807], [-3.832, -3.832, 1.807], [-3.832, -1.278, 1.807], [-1.278, -1.278, 1.807], [-6.387, -2.555, 2.71], [-3.832, -2.555, 2.71], [-3.832, 0.0, 2.71], [-1.278, 0.0, 2.71], [-2.554, -0.002, 3.603], [0.001, 0.0, 3.602], [-2.556, -2.553, 3.604], [-5.108, -2.553, 3.604], [-5.107, -3.834, 4.504], [-2.56, -3.832, 4.506], [-5.106, -1.276, 4.512], [-2.554, -1.277, 4.516], [-6.386, -3.834, 5.394], [-3.834, -3.831, 5.398], [-1.273, -1.284, 5.403], [-3.831, -1.274, 5.408], [-6.391, -2.567, 6.309], [-3.832, -5.102, 6.3], [-3.834, -2.565, 6.302], [-6.395, -5.1, 6.313], [-5.111, -5.094, 7.19], [-2.557, -2.561, 7.197], [-5.11, -2.564, 7.194], [-2.561, -5.102, 7.201], [-2.546, -1.273, 8.062], [-5.101, -1.282, 8.09], [-5.127, -3.819, 8.136], [-2.549, -3.838, 8.165], [-1.269, -1.294, 8.924], [-3.817, -1.239, 8.943], [-3.847, -3.824, 8.999], [-6.395, -3.879, 9.104], [-3.673, -2.352, 10.221], [-1.335, -0.284, 10.239], [-4.413, -3.86, 10.67], [-3.504, -0.093, 10.839], [-1.694, -2.331, 11.006], [-4.305, -2.452, 12.306], [-3.223, -5.026, 12.304], [-5.036, -4.47, 13.115], [-1.099, -1.926, 13.1], [-3.88, -0.374, 13.092], [-2.505, -2.994, 13.116], [-1.338, -0.428, 14.232], [-5.125, -2.981, 14.228], [-3.652, -1.876, 14.25], [-2.413, -4.453, 14.227], [-5.708, -4.994, 15.138], [-1.835, -2.433, 15.124], [-3.148, -4.999, 16.289], [-4.391, -2.427, 16.309], [-4.963, -4.435, 17.189], [-1.108, -1.91, 17.184], [-3.885, -0.427, 17.196], [-2.591, -2.977, 17.201], [-1.321, -0.428, 18.248], [-5.087, -2.95, 18.331], [-3.68, -1.899, 18.355], [-2.424, -4.437, 18.28]]}, "structure_relaxed_in_r2scan": {"lattice_angstrom": [[-5.11, 0.0, 0.0], [-2.555, -5.11, 0.0], [0.926, -1.067, 31.586]], "species": ["Ru", "Ru", "Ru", "Ru", "B", "B", "B", "B", "B", "B", "B", "N", "N", "N", "N", "B", "B", "B", "B", "N", "N", "N", "N", "B", "B", "B", "B", "N", "N", "N", "N", "B", "B", "B", "B", "N", "N", "N", "N", "B", "B", "B", "B", "N", "N", "N", "N", "B", "B", "B", "B", "N", "N", "N", "N", "B", "B", "B", "B", "N", "N", "N", "N", "B", "B", "B", "B", "N", "N", "N", "N", "B", "B", "B", "B", "N", "N", "N", "N", "B", "B", "B", "B", "N", "N", "N", "N", "B", "B", "B", "B", "B", "B", "B", "Ru", "Ru", "Ru", "Ru", "B", "B", "B", "B", "B", "B", "B", "B", "Ru", "Ru", "Ru", "Ru", "B", "B", "B", "B", "B", "B", "B", "B"], "cartesian_positions_angstrom": [[-6.686, -3.982, -12.385], [-2.792, -1.41, -12.39], [-4.187, -4.109, -11.333], [-5.339, -1.332, -10.969], [-5.798, -3.476, -10.37], [-2.414, -0.976, -10.351], [-2.421, -4.191, -10.267], [-3.776, -1.252, -9.1], [-3.604, -3.86, -9.023], [-1.314, -1.271, -9.006], [-6.578, -3.827, -8.901], [-3.815, -2.549, -8.198], [-3.825, -0.018, -8.118], [-1.265, 0.0, -8.132], [-1.322, -2.529, -8.103], [-5.109, -2.56, -7.258], [-2.547, 0.007, -7.227], [-2.574, -2.54, -7.204], [-5.106, -0.026, -7.213], [-5.105, -3.827, -6.34], [-2.561, -3.838, -6.321], [-5.098, -1.29, -6.329], [-2.562, -1.274, -6.314], [-1.272, -1.284, -5.42], [-6.385, -3.831, -5.425], [-3.837, -3.833, -5.42], [-3.834, -1.282, -5.412], [-1.272, -2.558, -4.52], [-1.276, -0.003, -4.517], [-6.39, -5.113, -4.518], [-3.83, -2.558, -4.512], [-2.555, -5.109, -3.61], [-5.11, -5.108, -3.613], [-5.109, -2.557, -3.612], [-2.549, -2.557, -3.614], [-2.555, -3.832, -2.71], [-5.11, -3.832, -2.71], [-5.11, -1.278, -2.71], [-2.555, -1.278, -2.71], [-3.832, -1.278, -1.807], [-1.278, -1.278, -1.807], [-3.832, -3.832, -1.807], [-6.387, -3.832, -1.807], [-3.832, 0.0, -0.903], [-1.278, 0.0, -0.903], [-3.832, -2.555, -0.903], [-6.387, -2.555, -0.903], [-2.555, -2.555, 0.0], [-5.11, -2.555, 0.0], [0.0, 0.0, 0.0], [-2.555, 0.0, 0.0], [-2.555, -1.278, 0.903], [-5.11, -1.278, 0.903], [-2.555, -3.832, 0.903], [-5.11, -3.832, 0.903], [-6.387, -3.832, 1.807], [-3.832, -3.832, 1.807], [-3.832, -1.278, 1.807], [-1.278, -1.278, 1.807], [-6.387, -2.555, 2.71], [-3.832, -2.555, 2.71], [-3.832, 0.0, 2.71], [-1.278, 0.0, 2.71], [-2.557, -0.003, 3.612], [0.002, 0.002, 3.614], [-2.554, -2.549, 3.61], [-5.112, -2.557, 3.613], [-5.112, -3.836, 4.51], [-2.556, -3.824, 4.511], [-5.118, -1.278, 4.514], [-2.557, -1.277, 4.523], [-6.387, -3.83, 5.416], [-3.836, -3.838, 5.411], [-1.279, -1.281, 5.422], [-3.842, -1.286, 5.42], [-6.391, -2.559, 6.33], [-3.839, -5.105, 6.319], [-3.84, -2.573, 6.322], [-6.389, -5.106, 6.316], [-5.116, -5.112, 7.213], [-2.566, -2.57, 7.22], [-5.108, -2.566, 7.23], [-2.559, -5.12, 7.215], [-2.561, -1.284, 8.079], [-5.109, -1.284, 8.124], [-5.11, -3.828, 8.164], [-2.544, -3.86, 8.159], [-1.296, -1.335, 8.966], [-3.821, -1.183, 8.968], [-3.827, -3.912, 8.967], [-6.383, -3.863, 9.133], [-3.658, -2.146, 10.283], [-1.433, -0.269, 10.221], [-3.824, -3.774, 10.677], [-3.302, 0.025, 11.089], [-1.81, -2.526, 11.105], [-4.403, -2.506, 12.353], [-3.253, -5.058, 12.339], [-5.098, -4.506, 13.152], [-1.179, -1.984, 13.134], [-3.931, -0.473, 13.143], [-2.565, -3.066, 13.16], [-1.387, -0.509, 14.282], [-5.195, -3.039, 14.28], [-3.726, -1.951, 14.301], [-2.466, -4.529, 14.27], [-5.756, -5.063, 15.174], [-1.906, -2.499, 15.17], [-3.206, -5.076, 16.336], [-4.455, -2.502, 16.369], [-5.02, -4.512, 17.24], [-1.175, -1.988, 17.23], [-3.942, -0.496, 17.246], [-2.651, -3.061, 17.248], [-1.384, -0.506, 18.291], [-5.15, -3.024, 18.402], [-3.747, -1.978, 18.418], [-2.482, -4.519, 18.324]]}}], "notes_on_the_results": {"notes": ["the search could add or remove atoms at the chemical potentials given, as if from a reservoir, and the interface energy includes what that gained; had the two crystals been their only source, with pure elements left over, the same cells would give 3.48 J/m², or less if those elements reacted in turn"]}, "run_times": ["structure search with the learned potential PET-MAD, 2 runs (118 to 177 atoms): 1,095 to 1,521 s each on 16 vCPUs (AMD EPYC).", "r²SCAN relaxation in our DFT code (118 atoms): 560 s on 16 vCPUs (Intel Xeon).", "r²SCAN single point in our DFT code (118 atoms): 539 s on 16 vCPUs (Intel Xeon)."]}